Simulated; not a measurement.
{"formula": "HfVP", "space_group": "Pnma", "property": "Raman spectrum", "method": {"name": "harmonic modes at Γ, from force constants by perturbation theory in r²SCAN", "program": "The DFT code, with our own scripts for the modes and their symmetries", "known_error": "In our tests on 8 metals, half of 23 measured Raman lines were met within 2.1%, but three were 13 to 15% off."}, "notes": ["Only a few kinds of bond are examined in naming a mode's motion, so it may also stretch others.", "The lines' areas aren't calculated.", "The k-points can move a metal's low modes far: in our tests a denser mesh raised one by half in one metal, and made a large imaginary one real in another.", "The values leave out spin–orbit coupling."], "caution": "Some of these results are doubtful; see the notes after them.", "values": {"lines_allowed_by_symmetry": 18, "strongest_line_cm-1": null, "strongest_line_percent_of_area": null, "strongest_line_efficiency_1e-9_per_cm_per_sr": null, "total_efficiency_1e-9_per_cm_per_sr": null, "lines": [{"frequency_cm-1": 100, "symmetry": "Ag", "kinetic_energy_and_motion": "Hf 92%"}, {"frequency_cm-1": 118, "symmetry": "B1g", "kinetic_energy_and_motion": "Hf 94%"}, {"frequency_cm-1": 134, "symmetry": "B2g", "kinetic_energy_and_motion": "Hf 97%"}, {"frequency_cm-1": 134, "symmetry": "Ag", "kinetic_energy_and_motion": "Hf 89%"}, {"frequency_cm-1": 148, "symmetry": "B3g", "kinetic_energy_and_motion": "Hf 100%"}, {"frequency_cm-1": 153, "symmetry": "B2g", "kinetic_energy_and_motion": "Hf 99%"}, {"frequency_cm-1": 235, "symmetry": "Ag", "kinetic_energy_and_motion": "V 59%, P 32%"}, {"frequency_cm-1": 243, "symmetry": "B3g", "kinetic_energy_and_motion": "V 75%, P 25%"}, {"frequency_cm-1": 250, "symmetry": "B1g", "kinetic_energy_and_motion": "V 89%"}, {"frequency_cm-1": 271, "symmetry": "Ag", "kinetic_energy_and_motion": "V 67%, P 28%"}, {"frequency_cm-1": 272, "symmetry": "B2g", "kinetic_energy_and_motion": "V 85%"}, {"frequency_cm-1": 292, "symmetry": "B2g", "kinetic_energy_and_motion": "P 54%, V 44%; stretches V–P"}, {"frequency_cm-1": 343, "symmetry": "B2g", "kinetic_energy_and_motion": "V 51%, P 48%; stretches V–P"}, {"frequency_cm-1": 360, "symmetry": "Ag", "kinetic_energy_and_motion": "P 68%, V 28%; stretches V–P"}, {"frequency_cm-1": 371, "symmetry": "B2g", "kinetic_energy_and_motion": "P 80%, V 20%; stretches V–P"}, {"frequency_cm-1": 376, "symmetry": "B1g", "kinetic_energy_and_motion": "P 84%; stretches V–P"}, {"frequency_cm-1": 388, "symmetry": "B3g", "kinetic_energy_and_motion": "P 75%, V 25%; stretches V–P"}, {"frequency_cm-1": 408, "symmetry": "Ag", "kinetic_energy_and_motion": "P 58%, V 41%; stretches V–P"}], "optical_modes_by_where_symmetry_allows_them": {"Raman": "6Ag + 3B1g + 6B2g + 3B3g", "infrared": "5B1u + 2B2u + 5B3u", "neither Raman nor infrared": "3Au"}}, "structure": {"cell": {"a": 6.556, "b": 3.468, "c": 7.838}, "sites": [["Hf", "4c", 0.0411, 0.25, 0.1684], ["V", "4c", 0.13, 0.25, 0.5577], ["P", "4c", 0.2601, 0.25, 0.8619]], "relaxed_in": "r²SCAN", "starting_structure": "a calculated one from the Materials Project"}, "ground_state": {"method": "r²SCAN", "program": "dft", "energy_above_hull_meV_per_atom": 0, "magnetic_order": "none"}, "notes_on_the_results": {"notes": ["In r²SCAN the crystal has no gap, so any laser would be in resonance.", "A separate calculation of its harmonic spectrum, by frozen waves, found no imaginary mode at its own wavevectors."]}, "run_times": {"this_property": ["r²SCAN DFPT Γ-point phonons with their ground state (12 atoms, 480 k-points): 21 min on 16 vCPUs (AMD EPYC)."]}}